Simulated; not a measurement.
{"formula": "C14H16N4S2Si", "space_group": "P-1", "property": "orbital make-up of the electronic states", "method": {"name": "r²SCAN+rVV10, with Löwdin's projections of the states", "program": "our DFT code", "known_error": "In our tests on 61 crystals, our DFT code and VASP agreed within 0.05 eV on a centre and 1 point on a share nine times in ten, but another choice of orbitals often changes a share by 10 to 60% of itself, and typically moves a centre by 0.1 eV, or by 0.3 for an early metal's d and 0.7 for a metal's p."}, "notes": ["Our DFT code projects the states on free atoms' orbitals, made orthogonal by Löwdin's method, and our own script averages over energy, so counts and shares are approximate.", "A shell's centre is the mean energy of the middle 80% of its filled states, over all its element's atoms, and its marks are the means around their 10% and 90% points. Its count includes its share of the bonds, so a formally empty shell has one too.", "Energies are from the valence-band top, and states are counted down to −12 eV. A shell may have gaps between its marks, so its centre is a mean and needn't be a level. Weight in a distant band can pull a mark far out, and the centre too.", "The shares of the highest filled and the lowest empty state are means over any states that are degenerate with them. Those within 0.3 eV can differ, since a flatter band nearby can outweigh that state.", "The rest of the states lies in shells that aren't named, such as most elements' outer s, or in no orbital, as between the atoms.", "The remaining notes are on the crystal's structure and ground state.", "In a crystal of molecules, the gap in r²SCAN+rVV10 was typically 35 to 45% narrower than by G₀W₀ in our tests."], "caution": "Some of these results are doubtful; see the notes after them.", "structure": {"cell": {"a": 7.108, "b": 8.414, "c": 13.455, "alpha": 105.52, "beta": 95.19, "gamma": 97.14}, "sites": [["N", "2i", 0.0543, 0.457, 0.2491], ["N", "2i", 0.1389, 0.3789, 0.7904], ["N", "2i", 0.3082, 0.1065, 0.6857], ["N", "2i", 0.3865, 0.8902, 0.5761], ["H", "2i", 0.0037, 0.0562, 0.6323], ["H", "2i", 0.0349, 0.3672, 0.9349], ["H", "2i", 0.1121, 0.2261, 0.2674], ["H", "2i", 0.1038, 0.7817, 0.4962], ["H", "2i", 0.1172, 0.3891, 0.3836], ["H", "2i", 0.117, 0.0573, 0.8768], ["H", "2i", 0.1512, -0.0186, 0.0423], ["H", "2i", 0.205, 0.4246, 0.1157], ["H", "2i", 0.3078, 0.3926, 0.3053], ["H", "2i", 0.3165, 0.6892, 0.8608], ["H", "2i", 0.3476, 0.6118, 0.0256], ["H", "2i", 0.3568, 0.1677, 0.4749], ["H", "2i", 0.4336, 0.7245, 0.4394], ["H", "2i", 0.4296, 0.1098, 0.1737], ["H", "2i", 0.4983, 0.6663, 0.5543], ["H", "2i", 0.5072, 0.4128, 0.7793], ["Si", "2i", 0.3531, 0.2892, 0.7912], ["C", "2i", 0.0252, 0.4187, 0.8699], ["C", "2i", 0.0932, 0.48, 0.1547], ["C", "2i", 0.0907, 0.4596, 0.7172], ["C", "2i", 0.1417, 0.0175, 0.623], ["C", "2i", 0.1541, 0.3598, 0.3045], ["C", "2i", 0.1907, 0.8831, 0.5557], ["C", "2i", 0.2399, 0.1165, 0.935], ["C", "2i", 0.2578, 0.0739, 0.028], ["C", "2i", 0.3799, 0.2324, 0.9148], ["C", "2i", 0.4162, 0.1459, 0.1021], ["C", "2i", 0.4422, 0.7412, 0.9176], ["C", "2i", 0.4592, 0.0263, 0.6564], ["C", "2i", 0.4602, 0.6983, 0.0104], ["C", "2i", 0.4973, 0.7706, 0.5204], ["S", "2i", 0.2014, 0.4609, 0.6126], ["S", "2i", 0.3135, 0.9045, 0.2864]], "relaxed_in": "r²SCAN+rVV10", "starting_structure": "a measured one from the Crystallography Open Database"}, "values": {"filled_shells": {"N 2p": {"electrons_per_atom": 3.4, "centre_eV": -6.58, "lower_mark_eV": -11.2, "upper_mark_eV": -2.3}, "H 1s": {"electrons_per_atom": 0.7, "centre_eV": -6.5, "lower_mark_eV": -10.2, "upper_mark_eV": -3.8}, "Si 3p": {"electrons_per_atom": 1.6, "centre_eV": -5.51, "lower_mark_eV": -9.3, "upper_mark_eV": -3.1}, "C 2p": {"electrons_per_atom": 2.8, "centre_eV": -5.72, "lower_mark_eV": -10.0, "upper_mark_eV": -2.1}, "S 3p": {"electrons_per_atom": 4.4, "centre_eV": -1.67, "lower_mark_eV": -5.1, "upper_mark_eV": -0.2}}, "shares_within_0.3_eV_of_the_valence_band_top_percent": {"S 3p": 53, "C 2p": 29, "N 2p": 15, "H 1s": 1, "the rest": 2}, "shares_within_0.3_eV_of_the_conduction_band_bottom_percent": {"C 2p": 76, "Si 3p": 9, "N 2p": 2, "S 3p": 2, "H 1s": 1, "the rest": 9}, "shares_of_the_highest_filled_state_percent": {"S 3p": 50, "C 2p": 34, "N 2p": 14, "H 1s": 1, "the rest": 2}, "shares_of_the_lowest_empty_state_percent": {"C 2p": 77, "Si 3p": 7, "N 2p": 2, "H 1s": 2, "S 3p": 2, "the rest": 10}}, "ground_state": {"method": "r²SCAN+rVV10", "program": "our DFT code", "energy_above_hull_meV_per_atom": 235, "magnetic_order": "none"}, "notes_on_the_results": {"notes": ["What a shell has below the lowest energy that is counted, as in the 2s bands of N, O and F, is left out, so its count can be short. That limit may run through a band here, so the marks and centres of N 2p, H 1s and C 2p may depend on it.", "The remaining notes are on the crystal's structure and ground state.", "Its volume ends 6% smaller than in the measured structure from which it began. The calculation leaves out thermal and zero-point expansion."]}, "run_times": {"this_property": ["Our DFT code, r²SCAN+rVV10 single point with density of states (74 atoms, 36 k-points, 280-point k-mesh for the density of states): 2.4 min on 16 vCPUs (AMD EPYC)."]}}